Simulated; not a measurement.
{"formula": "Sr3Al2HfO8", "space_group": "P-3m1", "property": "electric field gradients and quadrupole couplings", "method": {"name": "r²SCAN", "program": "dft", "known_error": "In our tests on 74 crystals, 83 quadrupole couplings of various elements lay typically 10% from the measured ones, and within 25% four times in five, though small ones can be far off."}, "notes": ["The gradients are for atoms at rest. Vzz is the tensor's principal value of largest size. A coupling is the size of eQVzz/h, for the isotope's tabulated quadrupole moment Q (Stone, IAEA, INDC(NDS)-0833, 2021). A site's number counts its element's sites in the structure's order.", "Spin–orbit coupling is left out, which can move the gradients at and beside Hf. In our tests it moved some heavy elements' by next to nothing, and Bi's in Bi₂Se₃ by over half.", "The remaining notes are on the crystal's structure and ground state.", "The gap in r²SCAN is typically 20 to 30% too narrow, by our tests."], "values": {"sites": {"Sr1": {"Vzz_1e21_V_per_m2": -4.43, "asymmetry": 0.0, "isotope": "87Sr", "quadrupole_coupling_size_MHz": 32.7, "highest_NQR_line_MHz": 5.44}, "Sr2": {"Vzz_1e21_V_per_m2": -9.61, "asymmetry": 0.0, "isotope": "87Sr", "quadrupole_coupling_size_MHz": 70.9, "highest_NQR_line_MHz": 11.8}, "Al": {"Vzz_1e21_V_per_m2": -3.64, "asymmetry": 0.0, "Vzz_axis": "along c (towards a neighbouring O)", "isotope": "27Al", "quadrupole_coupling_size_MHz": 12.9, "highest_NQR_line_MHz": 3.87}, "Hf": {"Vzz_1e21_V_per_m2": -8.83, "asymmetry": 0.0, "isotope": "177Hf", "quadrupole_coupling_size_MHz": 720, "highest_NQR_line_MHz": 154}, "O1": {"Vzz_1e21_V_per_m2": -0.51, "asymmetry": 0.0, "isotope": "17O", "quadrupole_coupling_size_MHz": 0.314, "highest_NQR_line_MHz": 0.094}, "O2": {"Vzz_1e21_V_per_m2": 1.3, "asymmetry": 0.29, "isotope": "17O", "quadrupole_coupling_size_MHz": 0.806, "highest_NQR_line_MHz": 0.238}}}, "structure": {"cell": {"a": 5.619, "c": 7.082}, "sites": [["Sr", "1a", 0, 0, 0], ["Sr", "2d", "1/3", "2/3", 0.3427], ["Al", "2d", "1/3", "2/3", 0.7868], ["Hf", "1b", 0, 0, 0.5], ["O", "2d", "1/3", "2/3", 0.0256], ["O", "6i", 0.1695, 0.8305, 0.6754]], "relaxed_in": "r²SCAN", "starting_structure": "a calculated one from the Alexandria database"}, "ground_state": {"method": "r²SCAN", "program": "dft", "energy_above_hull_meV_per_atom": 68, "magnetic_order": "none"}, "notes_on_the_results": {"notes": ["By Löwdin's projections, Al's p orbital along the axis of Vzz holds 0.45 electrons, and the two across it 0.43 each on average. These counts move charge from anions to cations, so they compare only between sites with like neighbours, and to about 0.03 electron. In our tests an imbalance of under 0.2 electron followed the gradient poorly."]}, "run_times": {"this_property": ["r²SCAN single point with electric field gradients (14 atoms, 243 k-points): 13 s on 4 vCPUs (AMD EPYC).", "r²SCAN single point (14 atoms, 243 k-points): 14 s on 4 vCPUs (AMD EPYC).", "Together these used 1.8 vCPU-minutes."]}}